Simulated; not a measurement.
{"formula": "Cd7ZnTe8", "space_group": "F-43m", "property": "point defect", "of": {"defect": "In on Cd's site", "site": ["Cd", "4a", 0, 0, 0]}, "method": {"name": "HSE06 supercell at one k-point, with the atoms held where r²SCAN+rVV10 left them after a search in PBEsol, and corrected for its size", "program": "VASP 6.6.1, with our DFT code for the band gap and the permittivities, and pydefect 0.10.1 for the correction", "known_error": "Twenty donors' levels were 0.13 eV from measured ones on average, but the eight deeper than 0.1 eV were 0.3 off and the worst 1.2."}, "notes": ["A DX centre isn't ruled out, since the search has missed that deep state of charge −1 in other such donors. Only the nearest neighbours are listed, so longer bonds may be left out.", "A shallow level's depth isn't the hybrid's own, since the model takes its mass and permittivity from the study in r²SCAN.", "The remaining notes are on the crystal's structure and ground state.", "Without spin–orbit coupling, a narrow gap in r²SCAN+rVV10 of a compound of Sb, Te, Hg or Tl can be too wide as well as too narrow.", "With spin–orbit coupling a gap in r²SCAN+rVV10 is usually too narrow, so it needn't be nearer the real one than the gap without."], "caution": "Some of these results are doubtful; see the notes after them.", "values": {"host_band_gap_eV": 1.61, "stable_charges": [1, 0], "transition_levels": [{"charges": "+1/0", "above_valence_band_eV": 1.59, "below_conduction_band_eV": 0.01, "kind": "shallow donor"}]}, "structure": {"cell": {"a": 12.924}, "sites": [["Cd", "4a", 0, 0, 0], ["Cd", "24g", 0.0015, 0.25, 0.25], ["Zn", "4b", 0.5, 0.5, 0.5], ["Te", "16e", 0.3804, 0.3804, 0.3804], ["Te", "16e", 0.8749, 0.8749, 0.8749]], "relaxed_in": "r²SCAN+rVV10", "starting_structure": "an ordered model of a disordered alloy, made by putting other elements into a structure from the Materials Project or the Crystallography Open Database and relaxing it with the learned potential PET-OMat"}, "ground_state": {"method": "r²SCAN+rVV10", "program": "our DFT code", "energy_above_hull_meV_per_atom": 7, "magnetic_order": "none"}, "notes_on_the_results": {"notes": ["Charges from +1 to −1 were calculated, in a supercell of 64 atoms whose images lie 12.9 Å apart. There, at one mean-value k-point, away from Γ, VASP relaxed ten defect structures with PBEsol, and then, with r²SCAN+rVV10, the best at each charge that the defect held. A relaxation stops, often at its first step in the second functional, once it is predicted to gain under 4 meV more in the first or 8 meV in the second, and that gain is counted. One that runs out of steps may have up to 50 meV left. The size correction (after Kumagai and Oba) uses a static permittivity of 10.5. Of two sites it is on the one that is lowest at a charge of +1, by 0.04 eV in PBEsol. Its other charges were started only there, and on another site its levels may differ.", "VASP then ran HSE06 on three of the defect's structures and on the perfect cell, with the atoms held. Those are the states that were stable in r²SCAN or might become so, and the hybrid hasn't tested any other charge. The valence-band top is the perfect cell's highest level, moved by r²SCAN's step from its k-point to the true top, and the gap of 1.6 eV is HSE06's by our DFT code. These values leave out spin–orbit coupling, which narrows the ground state's gap by 0.26 eV.", "As the Fermi level rises through the gap, the defect's charge goes from +1 to 0. (+1/0) is shallow: no deeper state of its electron was found, and a hydrogen-like model with a calculated band mass of 0.11 free-electron masses binds it by roughly 0.014 eV. No negative state was found to be stable in the gap (though the crossing (+1/−1) lies only 0.29 eV inside the conduction band).", "Counting from the valence-band top, the study from r²SCAN+rVV10's energies, in the same gap, has (+1/0) shallow, about 0.014 eV from the conduction-band bottom by a hydrogen-like model.", "At a charge of +1, it has 4 Te at 2.78 Å, where Cd had 4 Te at 2.80 Å.", "The remaining notes are on the crystal's structure and ground state.", "The ground state's band edges weren't searched for again with spin–orbit coupling, so its gap with that may be too wide."]}, "run_times": {"this_property": ["Our DFT code, r²SCAN single point, 2 runs (16 atoms): 9 s (16 k-points) and 15 s (4×4×4 k-mesh) on 4 vCPUs (AMD EPYC).", "Our DFT code, r²SCAN single point with band energies, 3 runs (16 atoms): from 8 s (16 k-points, bands at 2 k-points) to 26 s (16 k-points, bands at 22 k-points) on 4 vCPUs (AMD EPYC), summing to 53 s.", "Our DFT code, HSE06 single point (16 atoms, 3×3×3 k-mesh): 67 s on 16 vCPUs (AMD EPYC).", "Our DFT code, r²SCAN DFPT Γ-point phonons, permittivity and Born charges with their ground state (16 atoms, 4×4×4 k-mesh, 4×4×4 k-mesh for the density and further k-points of its own for the field's response): 3.0 min on 16 vCPUs (AMD EPYC).", "pydefect, finite-size charge corrections, 12 runs: 2 s each on 4 vCPUs, summing to 24 s.", "Its runs, timed or not, include those on the perfect crystal, and the semilocal search for the defect's structures."]}}